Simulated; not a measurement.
{"material": "amorphous Sn₆₂Ge₁₆In₁₁Zn₁₁ oxide", "family": "amorphous oxide semiconductors", "design": {"base": "Sn", "second": "In", "second_percent": 11, "third": "Zn", "third_percent": 11, "fourth": "Ge", "fourth_percent": 16}, "nominal_atomic_percent": {"Ge": 5.64, "In": 3.88, "O": 64.73, "Sn": 21.87, "Zn": 3.88}, "method": "One cell of this glass, which learned potentials quenched from the melt and DFT then relaxed. One cell's values scatter about the glass's. Springs kept the hot anions from pairing. So fast a quench leaves more disorder than a real glass has, and the composition may really crystallise or unmix. VASP then calculated the cells in r²SCAN+rVV10 at one k-point, without spin. A cell counts as relaxed if no force is over 0.15 eV/Å. A learned potential proposes how the ions follow a strain or a field, and directions in which it slides are pinned. That can leave one cell's modulus a fifth too high. The moduli are Voigt's averages, an upper bound. Neighbours are counted within 1.32 times the cation's usual distance to its three nearest anions, and their means are over the cations. The mean bond length averages each kind of bond's median. The formation energy is from the elements' crystals and molecules, whose runs had their own cutoff and k-meshes, with no correction. The electrons' responses are plain r²SCAN's. ε∞ is from our DFT code, by perturbation theory on a 3×3×3 mesh, with the cells as VASP had relaxed them. The ions' part of κ is VASP's, with Born charges from a finite field at one k-point. The spectrum is VASP's, of independent electrons on a 3×3×3 mesh, with the empty bands raised by HSE06's shift. Tauc's line is fitted where α is 30,000 to 200,000 per cm, and no gap is given where it ends well below the cells' lowest transitions. The index is at 633 nm, from our DFT code's ε∞, with that spectrum's dispersion.", "check_against_measurements": {"summary": "Against measurements on dense films and bulk glasses of oxides and oxynitrides, this method's mean error, and its root-mean-square error in a change, were: density 1% low and 5% (45 cases); Young's modulus 18% low and 21% (29 cases); index 1% high and 3% (34 cases); dielectric constant κ 3% low and 37% (76 cases); Tauc gap 13% low and 23% (31 cases, and 1 with no value). Over amorphous materials of all sorts, they were 1% high and 2% for 50 bond lengths, and 1% high and 13% for 53 coordination numbers. No formation energy or thermal conductivity was compared. Those cases had ε∞ from VASP's finite field at one k-point, so the index and κ with our DFT code's ε∞ haven't been compared with measurements.", "properties": {"density": {"bar": "met", "least_change_taken_as_resolved": "12%"}, "Young's modulus": {"bar": "missed, with an error in a change of 21% (23% among films), against a bar of 11% and 64% for predicting no change", "least_change_taken_as_resolved": "26%"}, "refractive index": {"bar": "missed, with an error in a change of 4.1% among films, against a bar of 3.5% and 19% for predicting no change", "least_change_taken_as_resolved": "7%"}, "dielectric constant κ": {"bar": "missed, with an error in a change of 37% (45% among films), against a bar of 15% and 90% for predicting no change", "least_change_taken_as_resolved": "57%"}, "mean bond length": {"bar": "missed, with an error in a change of 2.7% among films, against a bar of 2% and 22% for predicting no change", "least_change_taken_as_resolved": "4%"}, "mean coordination number": {"bar": "missed, with an error in a change of 13% (15% among films), against a bar of 10% and 69% for predicting no change", "least_change_taken_as_resolved": "17%"}}}, "atoms_in_the_cell": {"Ge": 5, "In": 4, "O": 64, "Sn": 22, "Zn": 4}, "density_g_per_cm3": 6.33, "youngs_modulus_gpa": 132.044, "mean_coordination": 5.629, "mean_bond_length_angstrom": 2.047, "formation_energy_ev_per_atom": -1.734, "static_dielectric_constant": 13.43, "refractive_index": 2.099, "bulk_modulus_gpa": 122.719, "shear_modulus_gpa": 49.991, "electronic_dielectric_constant": 4.204, "hse06_gap_between_levels_at_gamma_ev": 2.538, "failures": [], "structure_from_the_learned_potential": {"cubic_cell_side_angstrom": 10.757, "positions_angstrom": {"Ge": [[5.079, 8.852, 5.793], [5.287, 6.176, 7.437], [9.83, 3.902, 9.661], [3.234, 3.681, 0.285], [4.026, 5.339, 3.345]], "In": [[7.882, 6.375, 5.57], [7.688, 9.114, 7.993], [3.042, 6.81, 0.656], [0.445, 4.524, 2.175]], "O": [[6.218, 4.651, 9.837], [1.763, 3.862, 6.532], [8.795, 7.685, 7.055], [9.482, 8.67, 1.341], [1.187, 0.861, 7.394], [5.532, 9.494, 7.599], [5.506, 2.574, 5.618], [0.19, 4.054, 4.158], [6.74, 0.983, 0.515], [3.378, 8.391, 5.646], [1.093, 6.094, 0.98], [5.799, 7.231, 6.043], [4.212, 0.05, 9.781], [3.712, 1.559, 7.211], [2.335, 1.51, 4.863], [3.989, 3.55, 3.838], [6.535, 7.002, 8.507], [4.964, 7.826, 0.051], [4.599, 2.578, 0.571], [7.46, 8.881, 10.09], [6.242, 2.056, 8.351], [1.421, 9.81, 4.753], [1.332, 6.396, 7.211], [9.363, 10.468, 8.209], [7.56, 1.688, 3.98], [2.673, 2.974, 9.388], [2.433, 8.525, 10.449], [0.479, 7.299, 4.724], [9.67, 10.173, 3.658], [7.366, 10.559, 6.169], [6.66, 6.945, 1.714], [2.714, 9.811, 7.951], [5.909, 9.015, 4.213], [3.87, 7.3, 2.784], [9.744, 6.216, 2.493], [7.097, 9.821, 2.285], [3.907, 7.055, 8.212], [6.894, 3.773, 1.973], [8.302, 8.021, 4.279], [10.391, 7.916, 9.445], [10.272, 2.074, 2.809], [5.679, 5.415, 3.911], [1.424, 0.48, 2.068], [10.265, 1.39, 5.402], [8.534, 5.91, 0.177], [4.082, 4.76, 7.146], [9.751, 5.435, 6.195], [8.235, 2.896, 9.741], [6.628, 5.036, 6.757], [1.226, 8.425, 2.437], [10.671, 2.528, 8.945], [2.54, 5.817, 4.265], [0.431, 5.152, 9.278], [1.343, 0.39, 10.281], [3.262, 5.206, 10.05], [3.718, 5.009, 1.633], [10.098, 3.538, 0.643], [1.836, 3.125, 1.25], [8.856, 4.988, 8.575], [4.567, 10.621, 5.54], [8.011, 4.445, 4.255], [4.162, 9.948, 1.906], [8.596, 2.73, 6.694], [9.685, 0.426, 0.143]], "Sn": [[9.218, 2.859, 4.543], [2.342, 4.914, 8.288], [2.626, 1.018, 8.895], [3.454, 3.028, 5.748], [5.484, 8.493, 2.246], [5.734, 0.922, 6.839], [10.042, 8.167, 3.29], [4.027, 8.841, 9.153], [10.006, 1.418, 7.431], [2.287, 7.967, 4.06], [7.705, 10.176, 4.216], [8.107, 10.21, 0.646], [6.594, 2.96, 0.179], [10.141, 6.499, 7.945], [0.327, 1.677, 0.843], [6.71, 6.687, 10.431], [2.579, 10.646, 6.136], [0.641, 0.701, 3.861], [10.161, 7.013, 0.471], [0.843, 5.414, 5.458], [6.222, 3.397, 3.894], [7.339, 3.71, 8.036]], "Zn": [[4.842, 0.568, 0.782], [10.717, 9.906, 9.534], [2.254, 9.757, 1.188], [7.887, 5.511, 2.302]]}}, "structure_relaxed_by_dft": {"cubic_cell_side_angstrom": 10.738, "positions_angstrom": {"Ge": [[5.065, 8.837, 5.785], [5.278, 6.158, 7.416], [9.81, 3.911, 9.65], [3.235, 3.686, 0.288], [4.026, 5.342, 3.342]], "In": [[7.864, 6.36, 5.55], [7.675, 9.093, 7.965], [3.045, 6.808, 0.656], [0.452, 4.512, 2.186]], "O": [[6.197, 4.65, 9.816], [1.745, 3.851, 6.536], [8.795, 7.684, 7.023], [9.47, 8.652, 1.334], [1.183, 0.873, 7.38], [5.514, 9.483, 7.598], [5.503, 2.564, 5.614], [0.2, 4.026, 4.164], [6.726, 0.963, 0.48], [3.369, 8.355, 5.642], [1.111, 6.07, 0.985], [5.795, 7.22, 6.027], [4.196, 0.055, 9.757], [3.71, 1.573, 7.209], [2.325, 1.525, 4.856], [3.978, 3.548, 3.835], [6.535, 6.988, 8.478], [4.954, 7.822, 0.041], [4.591, 2.564, 0.565], [7.459, 8.845, 10.062], [6.214, 2.068, 8.355], [1.433, 9.794, 4.742], [1.339, 6.399, 7.191], [9.34, 10.45, 8.21], [7.54, 1.659, 3.978], [2.66, 2.985, 9.372], [2.401, 8.507, 10.421], [0.469, 7.29, 4.728], [9.664, 10.148, 3.661], [7.352, 10.541, 6.169], [6.656, 6.931, 1.713], [2.684, 9.785, 7.932], [5.899, 9.019, 4.209], [3.876, 7.285, 2.804], [9.73, 6.194, 2.501], [7.093, 9.815, 2.28], [3.896, 7.034, 8.189], [6.878, 3.742, 1.961], [8.277, 8.012, 4.276], [10.377, 7.9, 9.425], [10.225, 2.064, 2.802], [5.685, 5.403, 3.91], [1.423, 0.487, 2.068], [10.237, 1.366, 5.401], [8.528, 5.899, 0.168], [4.069, 4.745, 7.116], [9.728, 5.419, 6.179], [8.225, 2.89, 9.721], [6.612, 5.017, 6.727], [1.221, 8.397, 2.429], [10.655, 2.54, 8.92], [2.525, 5.803, 4.258], [0.435, 5.156, 9.258], [1.343, 0.399, 10.263], [3.27, 5.213, 10.025], [3.727, 5.001, 1.626], [10.08, 3.539, 0.65], [1.837, 3.116, 1.252], [8.836, 4.997, 8.554], [4.546, 10.606, 5.541], [7.998, 4.421, 4.247], [4.148, 9.918, 1.91], [8.572, 2.717, 6.685], [9.676, 0.427, 0.156]], "Sn": [[9.202, 2.84, 4.534], [2.338, 4.917, 8.276], [2.616, 1.033, 8.88], [3.447, 3.037, 5.746], [5.488, 8.478, 2.256], [5.718, 0.923, 6.844], [10.014, 8.143, 3.286], [3.998, 8.826, 9.13], [9.984, 1.413, 7.425], [2.274, 7.951, 4.059], [7.699, 10.17, 4.211], [8.097, 10.184, 0.631], [6.575, 2.941, 0.156], [10.129, 6.495, 7.921], [0.33, 1.684, 0.838], [6.704, 6.683, 10.406], [2.566, 10.642, 6.131], [0.641, 0.703, 3.855], [10.164, 6.992, 0.471], [0.841, 5.401, 5.451], [6.211, 3.382, 3.884], [7.328, 3.712, 8.019]], "Zn": [[4.826, 0.56, 0.784], [10.715, 9.876, 9.518], [2.242, 9.743, 1.187], [7.876, 5.482, 2.283]]}}, "run_times": ["r²SCAN response to a field in our DFT code, 4 runs (99 to 102 atoms): 27 to 35 s each on one H100."]}